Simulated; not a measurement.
{"formula": "HfZrTiPd4As4", "space_group": "Pm", "property": "Bader charges", "method": {"name": "r²SCAN, with Bader's analysis of the density", "program": "our DFT code", "known_error": "In our tests on over 100 crystals, our DFT code's and VASP's mean charges of an element differed by 0.01 e in the median, and by about 0.3 e at most, in perchlorates, where our DFT code's match a calculation with all the electrons."}, "notes": ["Sites are numbered by element in the order of the structure's list, and are given only where an element's atoms differ by 0.05 e or more.", "A Bader charge is not an oxidation state: in a salt it's usually smaller, and in an alloy it also counts how the atoms share the space.", "Our own script averages the atoms' charges, and gives any maximum of the density on a bond between two like atoms of a non-metal or metalloid to those atoms.", "Electrons between the atoms, as in an electride, count as an atom's unless the density has a maximum there.", "The values leave out spin–orbit coupling."], "values": {"mean_charges_e": {"Hf": 1.74, "Zr": 1.73, "Ti": 1.45, "Pd": -0.45, "As": -0.78}, "charges_of_unlike_sites_e": {"Pd1": -0.39, "Pd2": -0.39, "Pd3": -0.52, "Pd4": -0.49, "As1": -0.59, "As2": -0.74, "As3": -0.97, "As4": -0.83}, "mean_basin_volumes_Å3": {"Hf": 13.7, "Zr": 13.8, "Ti": 10.9, "Pd": 18.1, "As": 20.8}}, "structure": {"cell": {"a": 6.519, "b": 3.891, "c": 7.653, "beta": 90.32}, "sites": [["Hf", "1a", 0, 0, 0], ["Zr", "1b", 0.4277, 0.5, 0.4942], ["Ti", "1a", 0.509, 0, 0.8705], ["Pd", "1a", 0.1088, 0, 0.6234], ["Pd", "1a", 0.5978, 0, 0.2431], ["Pd", "1b", 0.3236, 0.5, 0.1229], ["Pd", "1b", 0.8166, 0.5, 0.743], ["As", "1a", 0.1837, 0, 0.3065], ["As", "1a", 0.7082, 0, 0.5625], ["As", "1b", 0.2289, 0.5, 0.8104], ["As", "1b", 0.7229, 0.5, 0.0604]], "relaxed_in": "r²SCAN", "starting_structure": "a calculated one from the Open Quantum Materials Database"}, "ground_state": {"method": "r²SCAN", "program": "our DFT code", "energy_above_hull_meV_per_atom": 17, "magnetic_order": "none"}, "run_times": {"this_property": ["Our DFT code, r²SCAN single point with Bader charges (11 atoms, 448 k-points): 28 s on 16 vCPUs (AMD EPYC)."]}}